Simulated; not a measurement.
{"formula": "Ag3PuBr8", "space_group": "R-3m", "property": "one free layer's structure and bands, and the energy to peel it off the crystal", "method": {"name": "r²SCAN+rVV10", "program": "dft", "known_error": "Layers with moments or a Hubbard U are all but untested against measurement, and in our tests of r²SCAN+rVV10 on others its exfoliation energies lay within the wide scatter of measurements for three crystals and 35% under the one measurement for a fourth, and of gapless layers only graphene has been compared, whose work function it put 0.3 eV too low."}, "notes": ["The layer's values leave out spin–orbit coupling.", "The free layer keeps the order of spins that it has within the crystal, and no other was tried.", "Without a Hubbard U, r²SCAN can turn an insulating oxide or halide with moments into a metal, so the real layer may have a gap.", "With f moments and little or no gap, the free layer can settle with other f orbitals filled than the crystal has, which isn't checked directly, and which probably made an exfoliation energy about 75% too large in one test.", "The crystal's spins or orbitals distort it. The bulk structure given here averages that out, but the layer keeps it, and its strain and contacts are counted from the distorted crystal.", "The shortest contact between the crystal's layers is Br–Br.", "The layer was relaxed with about 14 Å of vacuum between its images, keeping its symmetry, and wasn't tested for distortions or unstable vibrations. Its cell is converged to about 0.3% by its stress, with any steps made between relaxations in fixed cells.", "The space group and the ground state are the bulk crystal's, as are the sizes of the errors in the later notes, though their warnings about the method hold for the layer too.", "The remaining notes are on the crystal's structure and ground state.", "A partly filled 5f shell has several states in r²SCAN, and a calculation can end in one that is up to 0.1 eV per atom above the lowest, with another gap and another ranking of the magnetic orders.", "r²SCAN puts the filled 5f levels of plutonium too high and the empty ones too low, which can close a gap, and then makes its magnetic order unreliable.", "Without a U, r²SCAN+rVV10 can turn an insulating oxide or halide with moments into a metal.", "r²SCAN+rVV10 can give a metal moments that are too large, or that the real one lacks, and can choose the wrong order."], "caution": "The crystal's structure or ground state is in some doubt; see the notes after the results.", "structure": {"free_layer": {"layer_group_in_its_standard_setting": "c2/m11", "cell": {"a": 7.937, "b": 8.039, "gamma": 119.58}, "columns": ["element", "x", "y", "height_Å", "moment_within_its_sphere_μB"], "atoms": [["Ag", 0.0, 0.5, 0.0, -0.14], ["Ag", 0.5, 0.0, 0.0, -0.11], ["Ag", 0.5, 0.5, 0.0, -0.14], ["Pu", 0.0, 0.0, 0.0, 4.1], ["Br", 0.321, 0.1649, -1.677, -0.07], ["Br", 0.8439, 0.1649, -1.677, -0.07], ["Br", 0.8407, 0.6813, -1.662, -0.08], ["Br", 0.3334, 0.6668, -1.356, -0.16], ["Br", 0.6666, 0.3332, 1.356, -0.16], ["Br", 0.1593, 0.3187, 1.662, -0.08], ["Br", 0.1561, 0.8351, 1.677, -0.07], ["Br", 0.679, 0.8351, 1.677, -0.07]], "relaxed_in": "r²SCAN+rVV10"}, "bulk_crystal": {"cell": {"a": 8.005, "c": 18.7}, "sites": [["Ag", "9d", 0.5, 0, 0.5], ["Pu", "3b", 0, 0, 0.5], ["Br", "6c", 0, 0, 0.2399], ["Br", "18h", 0.1603, 0.8397, 0.589]], "relaxed_in": "r²SCAN+rVV10", "starting_structure": "a calculated one from the Alexandria database"}}, "values": {"exfoliation_energy_meV_per_Å2": 13.4, "exfoliation_energy_meV_per_atom": 62, "layer_band_gap_eV": 0.0, "layer_states_at_fermi_level_per_eV_per_atom": 0.52, "layer_gap_of_one_spin_eV": 1.68, "layer_work_function_eV": 6.6, "layer_magnetic_order": "ferromagnetic", "layer_net_moment_μB_per_formula_unit": 3.0, "layer_thickness_between_outermost_nuclei_Å": 3.35, "layer_strain_when_freed_percent": 0.0, "layer_spacing_in_the_crystal_Å": 6.23, "shortest_contact_between_layers_Å": 3.76}, "ground_state": {"method": "r²SCAN+rVV10", "program": "dft", "energy_above_hull_meV_per_atom": 20, "magnetic_order": "ferromagnetic"}, "notes_on_the_results": {"notes": ["The layer is a half-metal, whose Fermi level lies in the gap of one spin.", "The remaining notes are on the crystal's structure and ground state.", "The ground state's moments on plutonium are the spins alone, without the orbital moments that spin–orbit coupling brings. The real moments on plutonium, and their order, may be quite different, or they may vanish.", "A distortion to a lower symmetry strains the crystal by up to 1.0% and shifts atoms by up to 0.02 Å, which is averaged out in the structure that is given."]}, "run_times": {"this_property": ["r²SCAN+rVV10 single point, 10 runs (12 atoms, spin-polarised): from 2.1 min (49 k-points, cell with vacuum) to 8.2 min (539 k-points) on 16 vCPUs, summing to 52 min.", "r²SCAN+rVV10 relaxation in a fixed cell, 3 runs (12 atoms, 49 k-points, spin-polarised, cell with vacuum, 4 steps): 3.1 to 5.3 min each on 16 vCPUs (AMD EPYC), summing to 12 min.", "r²SCAN+rVV10 single point with band energies, 2 runs (12 atoms, 49 k-points, spin-polarised, cell with vacuum): 3.4 min (bands at 71 k-points) and 4.3 min (bands at 104 k-points) on 16 vCPUs.", "Together these used 19 vCPU-hours."]}}